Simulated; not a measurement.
{"formula": "C10H15CaNO9P2", "space_group": "P-1", "property": "spin–orbit splittings at the band edges", "method": {"name": "r²SCAN with spin–orbit coupling", "program": "dft", "known_error": "In our tests on 11 semiconductors with no atom heavier than tellurium, r²SCAN's split-off energies were typically 5% under the measured ones (in Carrier and Wei, arXiv:cond-mat/0403409), while its gaps are usually too narrow, and its spin splittings have had only one test against measurement (Sakano et al., arXiv:1205.3005)."}, "notes": ["The bands, and so the gap, were made self-consistent with spin–orbit coupling, with no atom moved.", "The crystal has an inversion, which with time reversal keeps every level twofold, so no band's spins are split.", "Coordinates of k are in the reciprocal axes of the conventional cell.", "The remaining notes are on the crystal's structure and ground state.", "The gap in r²SCAN+rVV10 is typically 20 to 30% too narrow, by our tests."], "values": {"r²SCAN_gap_without_the_coupling_eV": 3.77, "r²SCAN_gap_with_the_coupling_eV": 3.77, "valence_top_at": "Γ", "conduction_bottom_at": "zone-boundary point k = (0, 0.5, −0.5)", "valence_spin_splitting_meV": 0, "valence_spin_splitting_coefficient_α_eV_Å": 0, "conduction_spin_splitting_meV": 0, "conduction_spin_splitting_coefficient_α_eV_Å": 0}, "structure": {"cell": {"a": 6.956, "b": 7.912, "c": 13.991, "alpha": 99.38, "beta": 94.17, "gamma": 101.75}, "sites": [["Ca", "2i", 0.0899, 0.248, 0.3842], ["C", "2i", 0.0251, 0.7415, 0.953], ["C", "2i", 0.0265, 0.2061, 0.9539], ["C", "2i", 0.098, 0.7926, 0.1277], ["C", "2i", 0.1132, 0.2718, 0.135], ["C", "2i", 0.2054, 0.6934, 0.9423], ["C", "2i", 0.273, 0.7343, 0.1173], ["C", "2i", 0.3279, 0.6888, 0.0242], ["C", "2i", 0.3962, 0.7092, 0.2041], ["C", "2i", 0.4223, 0.1634, 0.6312], ["C", "2i", 0.43, 0.9726, 0.7586], ["P", "2i", 0.1742, 0.2043, 0.6426], ["P", "2i", 0.427, 0.7691, 0.6722], ["O", "2i", 0.038, 0.0468, 0.6657], ["O", "2i", 0.0586, 0.2764, 0.217], ["O", "2i", 0.1211, 0.2638, 0.5495], ["O", "2i", 0.1839, 0.5604, 0.4194], ["O", "2i", 0.1918, 0.3567, 0.7326], ["O", "2i", 0.2326, 0.7165, 0.6078], ["O", "2i", 0.2976, 0.2838, 0.1177], ["O", "2i", 0.3931, 0.1807, 0.3802], ["O", "2i", 0.4492, 0.6343, 0.7378], ["N", "2i", 0.4646, 0.8731, 0.2809], ["H", "2i", 0.0552, 0.8327, 0.1993], ["H", "2i", 0.0655, 0.6083, 0.4131], ["H", "2i", 0.1654, 0.1662, 0.946], ["H", "2i", 0.2456, 0.6552, 0.8698], ["H", "2i", 0.2875, 0.4713, 0.7292], ["H", "2i", 0.2301, 0.6081, 0.4888], ["H", "2i", 0.2827, 0.9904, 0.7726], ["H", "2i", 0.3134, 0.6122, 0.2418], ["H", "2i", 0.3427, 0.912, 0.3073], ["H", "2i", 0.4086, 0.0498, 0.5732], ["H", "2i", 0.3945, 0.3129, 0.1818], ["H", "2i", 0.4659, 0.6472, 0.0155], ["H", "2i", 0.4715, 0.3332, 0.8172], ["H", "2i", 0.4845, 0.724, 0.3908], ["H", "2i", 0.5152, 0.9708, 0.8269]], "relaxed_in": "r²SCAN+rVV10", "starting_structure": "a measured one from the Crystallography Open Database"}, "ground_state": {"method": "r²SCAN+rVV10", "program": "dft", "energy_above_hull_meV_per_atom": 156, "magnetic_order": "none"}, "notes_on_the_results": {"notes": ["Without the coupling, neither edge is a threefold level that lies clear of the other bands, so no split-off energy is given."]}, "run_times": {"this_property": ["r²SCAN single point, 2 runs (76 atoms): 8 s (18 k-points) and 35 s (64 k-points) on 16 vCPUs (AMD EPYC).", "r²SCAN single point with band energies, 3 runs (76 atoms, 18 k-points): from 27 s (bands at 30 k-points) to 50 s (bands at 94 k-points) on 16 vCPUs (AMD EPYC), summing to 1.8 min.", "r²SCAN+SOC single point with band energies (76 atoms, 18 k-points, with a search for the band edges over many further k-points): 58 s on 16 vCPUs (AMD EPYC).", "Together these used 55 vCPU-minutes."]}}